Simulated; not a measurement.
{"formula": "SrAcAgS3", "space_group": "Cmcm", "property": "band gap", "method": {"name": "HSE06, without phonons or spin–orbit coupling, but for the values that name the coupling", "program": "dft", "known_error": "In our tests on 80 compounds of Cu or Ag, HSE06 missed the measured gap by 0.35 eV on average, and was usually too narrow."}, "notes": ["HSE06's band edges were sought on its k-mesh, at points where the ground state's bands lie at or near their edges, and where its own levels pointed to a narrower gap. So a place that symmetry doesn't fix is usually taken from those bands, and is only rough.", "The change that spin–orbit coupling makes to the gap is from HSE06 made self-consistent with it.", "Coordinates of k are in the reciprocal axes of the conventional cell."], "values": {"band_gap_eV": 2.92, "gap_type": "indirect", "valence_top_at": "Γ", "conduction_bottom_at": "zone-boundary point k = (0, 1, 0)", "least_direct_gap_eV": 3.16, "least_direct_gap_at": "near k = (0, 0.67, 0)", "band_gap_with_spin_orbit_eV": 2.92, "least_direct_gap_with_spin_orbit_eV": 3.16}, "structure": {"cell": {"a": 4.202, "b": 13.273, "c": 11.127}, "sites": [["Ag", "4c", 0, 0.4768, 0.25], ["Sr", "4c", 0, 0.7528, 0.25], ["Ac", "4a", 0, 0, 0], ["S", "4c", 0, 0.0906, 0.25], ["S", "8f", 0, 0.354, 0.0763]], "relaxed_in": "r²SCAN+rVV10", "starting_structure": "a calculated one from the Alexandria database"}, "ground_state": {"method": "r²SCAN+rVV10", "program": "dft", "energy_above_hull_meV_per_atom": 77, "band_gap_eV": 2.39, "band_gap_with_spin_orbit_eV": 2.4, "magnetic_order": "none"}, "run_times": {"this_property": ["HSE06 single point with band energies (12 atoms, 48 k-points, bands at 2 k-points): 27 s on 32 vCPUs (Intel Xeon).", "HSE06 single point with band energies (12 atoms, 12 k-points, bands at 1 k-point): 14 s on 16 vCPUs (Intel Xeon).", "HSE06+SOC single point with band energies (12 atoms, 12 k-points, bands at 1 k-point): 4.8 min on 32 vCPUs (Intel Xeon).", "Together these used 2.9 vCPU-hours."]}}